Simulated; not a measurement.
{"formula": "C6H12CaO14P2", "space_group": "P-1", "property": "band gap", "method": {"name": "HSE06, without phonons or spin–orbit coupling, but for the values that name the coupling", "program": "dft"}, "notes": ["HSE06's band edges were sought on its k-mesh, at points where the ground state's bands lie at or near their edges, and where its own levels pointed to a narrower gap. So a place that symmetry doesn't fix is usually taken from those bands, and is only rough.", "Coordinates of k are in the reciprocal axes of the conventional cell."], "structure": {"cell": {"a": 5.369, "b": 5.566, "c": 11.431, "alpha": 82.79, "beta": 86.62, "gamma": 85.11}, "sites": [["Ca", "1a", 0, 0, 0], ["H", "2i", 0.0229, 0.0551, 0.6044], ["H", "2i", 0.2432, 0.0128, 0.2893], ["H", "2i", 0.2581, 0.185, 0.7655], ["H", "2i", 0.4061, 0.802, 0.8154], ["H", "2i", 0.4495, 0.1596, 0.866], ["H", "2i", 0.4918, 0.7077, 0.4874], ["C", "2i", 0.0042, 0.6893, 0.6681], ["C", "2i", 0.0787, 0.077, 0.339], ["C", "2i", 0.2285, 0.6035, 0.5985], ["P", "2i", 0.2791, 0.4672, 0.1462], ["O", "2i", 0.0987, 0.5001, 0.2642], ["O", "2i", 0.1769, 0.2907, 0.0784], ["O", "2i", 0.2978, 0.7259, 0.0924], ["O", "2i", 0.2903, 0.3841, 0.5988], ["O", "2i", 0.3079, 0.0821, 0.837], ["O", "2i", 0.3481, 0.776, 0.5378], ["O", "2i", 0.4587, 0.6294, 0.8049]], "relaxed_in": "r²SCAN+rVV10", "starting_structure": "a measured one from the Crystallography Open Database"}, "values": {"band_gap_eV": 4.73, "gap_type": "indirect", "valence_top_at": "near k = (−0.12, 0.4, 0.46)", "conduction_bottom_at": "zone-boundary point k = (0.5, 0, 0)", "least_direct_gap_eV": 4.79, "least_direct_gap_at": "zone-boundary point k = (0.5, 0, 0)", "band_gap_with_spin_orbit_eV": 4.74}, "ground_state": {"method": "r²SCAN+rVV10", "program": "dft", "energy_above_hull_meV_per_atom": 133, "band_gap_eV": 3.72, "magnetic_order": "none"}, "notes_on_the_results": {"notes": ["The gap with spin–orbit coupling is HSE06's, plus the 0.01 eV that the coupling adds to the gap in r²SCAN on this structure.", "The remaining notes are on the crystal's structure and ground state.", "Its volume ends 7% smaller than in the measured structure from which it began. The calculation leaves out thermal and zero-point expansion."], "on_the_method": {"known_error": "In our tests on crystals other than halides to which it gave 4 to 6 eV, HSE06 missed 14 measured band gaps by 0.4 eV on average, nearly always too narrow, and 28 edges of absorption by as much, either way."}}, "run_times": {"this_property": ["HSE06 single point with band energies (35 atoms, 16 k-points, bands at 6 k-points): 22 s on 16 vCPUs (AMD EPYC).", "r²SCAN single point, 2 runs (35 atoms): 6 s (32 k-points) and 16 s (128 k-points) on 16 vCPUs (AMD EPYC).", "r²SCAN single point with band energies, 2 runs (35 atoms, 32 k-points): 11 s (bands at 44 k-points) and 21 s (bands at 134 k-points) on 16 vCPUs (AMD EPYC).", "r²SCAN+SOC single point with band energies (35 atoms, 32 k-points, with a search for the band edges over many further k-points): 26 s on 16 vCPUs (AMD EPYC).", "Together these used 27 vCPU-minutes.", "Of these, the runs added for a study of the band edges with spin–orbit coupling (methods run: r²SCAN, r²SCAN+SOC) used 21 vCPU-minutes.", "A calculation may also rest on runs that weren't added for it."]}}